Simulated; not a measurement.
{"formula": "Ni2O(SO4)", "space_group": "C2/m", "property": "Bader charges", "method": {"name": "r²SCAN+U (U = 2.4 eV on Ni), with Bader's analysis of the density", "program": "our DFT code", "known_error": "In our tests on over 100 crystals, our DFT code's and VASP's mean charges of an element differed by 0.01 e in the median, and by about 0.3 e at most, in perchlorates, where our DFT code's match a calculation with all the electrons."}, "notes": ["Sites are numbered by element in the order of the structure's list, and are given only where an element's atoms differ by 0.05 e or more.", "A Bader charge is not an oxidation state: in a salt it's usually smaller, and in an alloy it also counts how the atoms share the space.", "Our own script averages the atoms' charges, and gives any maximum of the density on a bond between two like atoms of a non-metal or metalloid to those atoms.", "The remaining notes are on the crystal's structure and ground state.", "In our tests on oxides of divalent Mn or Ni, the gap in r²SCAN with a U was mostly too narrow, by up to 1.8 eV.", "r²SCAN+U can choose the wrong magnetic order, or give one to a crystal that really has none."], "values": {"mean_charges_e": {"Ni": 1.38, "S": 4.09, "O": -1.37}, "charges_of_unlike_sites_e": {"O1": -1.22, "O2": -1.42, "O3": -1.41, "O4": -1.4}, "mean_basin_volumes_Å3": {"Ni": 10.1, "S": 3.5, "O": 14.3}}, "structure": {"cell": {"a": 9.382, "b": 6.318, "c": 7.553, "beta": 119.96}, "sites": [["Ni", "4e", 0.25, 0.25, 0], ["Ni", "4i", 0.0617, 0, 0.217], ["S", "4i", 0.386, 0, 0.7012], ["O", "4i", 0.1545, 0, 0.0391], ["O", "4i", 0.2799, 0, 0.4807], ["O", "4i", 0.2894, 0, 0.8085], ["O", "8j", -0.0044, 0.3103, 0.7651]], "relaxed_in": "r²SCAN+U (U = 2.4 eV on Ni)", "starting_structure": "a calculated one from the Open Quantum Materials Database"}, "ground_state": {"method": "r²SCAN+U", "program": "our DFT code", "energy_above_hull_meV_per_atom": 68, "magnetic_order": "antiferromagnetic"}, "notes_on_the_results": {"notes": ["The basins leave out 2% of the cell, where the density is under 0.001 electrons per bohr³."]}, "run_times": {"this_property": ["Our DFT code, r²SCAN+U single point with Bader charges (32 atoms, 120 k-points, spin-polarised): 87 s on 16 vCPUs (AMD EPYC)."]}}